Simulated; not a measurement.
{"formula": "Sc3RhIn2GaGe2", "space_group": "Amm2", "property": "optical response and colour of a metal", "method": {"name": "r²SCAN", "program": "dft", "known_error": "In our tests on 21 metals, its reflectance near 633 nm missed the measured one by 4 percentage points in the median, but by 19 to 28 in copper, TiN and AuAl₂, and in an earlier test by 38 in VN."}, "notes": ["The spectrum is that of independent particles, without local fields or spin–orbit coupling. The free electrons' damping isn't calculated, but taken as 0.1 eV. The transitions between bands are smeared by 0.1 eV, and their lifetimes, which would smooth peaks and dips, are left out.", "A reflectance is a flat surface's at normal incidence, and the colour is that of its mirror reflection in daylight. They and ε are means over polarisations. The film is free-standing and has that mean ε, and the sunlight is AM1.5G. The sphere is far smaller than the wavelength, and a value for a range is a mean over photon energy.", "The lowest plasmon is taken as the first energy at which ε₁ rises through zero with an ε₂ under 2, or under 5 if that zero is sharp. The strongest peak of energy loss can lie far higher. Over 8 eV ε₁ often grazes zero, so the plasmon can be many eV wide, and another zero could have counted. Its energy hasn't been tested against measurement."], "values": {"unscreened_plasma_energy_of_free_electrons_eV": 2.69, "polarisation_of_plasmon_and_onset": "none, as they are those of the mean ε", "lowest_plasmon_eV": 14.67, "interband_onset_eV": null, "reflectance_percent": {"450 nm": 52, "550 nm": 49, "633 nm": 48, "650 nm": 49}, "permittivity_at_633_nm": {"ε1": 11, "ε2": 19}, "interband_ε2": {"0.5 eV": 17, "0.75 eV": 10, "1 eV": 18, "1.25 eV": 20, "1.5 eV": 22, "2 eV": 19, "3 eV": 19, "5 eV": 9.1}, "colour_CIELAB": {"L*": 76, "a*": -1, "b*": -3, "C*": 3}, "sunlight_absorbed_by_an_opaque_piece_percent": 50, "daylight_through_a_10_nm_film_percent": 20, "width_of_hyperbolic_range_eV": 0.0, "absorption_of_a_small_sphere_in_water_um2_per_um3": {"400 to 700 nm": 9.7, "700 to 1350 nm": 3.6}, "mean_interband_ε2_from_800_to_2500_nm": 17}, "structure": {"cell": {"a": 4.085, "b": 12.1, "c": 6.895}, "sites": [["Sc", "2a", 0, 0, 0], ["Sc", "4d", 0, 0.2017, 0.3769], ["Rh", "2a", 0, 0, 0.5592], ["In", "4e", 0.5, 0.1238, 0.7038], ["Ga", "2b", 0.5, 0, 0.3363], ["Ge", "4e", 0.5, 0.1617, 0.0887]], "relaxed_in": "r²SCAN", "starting_structure": "a calculated one from the Open Quantum Materials Database"}, "ground_state": {"method": "r²SCAN", "program": "dft", "energy_above_hull_meV_per_atom": 30, "magnetic_order": "none"}, "notes_on_the_results": {"notes": ["The mean ε₁ first rises through zero at 0.61 eV, but with an ε₂ of 14 that is too damped to count as a plasmon. The lowest zero that is sharp, or has little loss, is the plasmon at 14.67 eV.", "Up to 8 eV, the mean ε₂ of the transitions between bands has a local peak of 25 at 2.5 eV. It is already over 1 at 0.3 eV, the lowest energy that is looked at, so no onset is given. A clear window, in which it stays under 1 just above the plasmon, is looked for only where the plasmon lies under 5 eV.", "At 633 nm, depending on the polarisation, it reflects 47% along a, 49% along b and 48% along c, a contrast of 2 points.", "The absorption of a small sphere of it in water has no strong, clear peak between 0.5 and 5 eV, but rises to 58 μm² per μm³ by 5 eV. The sphere's plasmon needs ε₁ near −3.5 and a small ε₂.", "From 3.31 eV to 3.65 eV, ε₁ is negative for one polarisation and positive for another, and that is the widest of several such stretches. But to count as hyperbolic it has to be larger in size than ε₂ in both, and no such range is 0.05 eV wide. Within that stretch it comes nearest at 3.49 eV, where ε is 1.2 + 17i along a, −1.2 + 20i along b and −1.5 + 22i along c."]}, "run_times": {"this_property": ["r²SCAN single point with independent-particle optics (9 atoms, 360 k-points, 180-point k-mesh for the optics, 131 bands, k·p interpolation between the k-points): 95 s on 4 vCPUs (AMD EPYC)."]}}